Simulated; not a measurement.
{"formula": "Nb2CAs", "space_group": "P6_3/mmc", "property": "stiffness", "units": {"bulk modulus": "GPa", "isotropic shear modulus": "GPa", "isotropic Young's modulus": "GPa", "elastic constant C₁₁": "GPa", "elastic constant C₁₂": "GPa", "elastic constant C₁₃": "GPa", "elastic constant C₃₃": "GPa", "elastic constant C₄₄": "GPa", "elastic constant C₆₆": "GPa"}, "notes": ["The starting structure is a calculated one from the Materials Project, with 8 atoms in the primitive cell.", "A method without structure_from relaxed the crystal itself. Its time sums all of its runs on this crystal, with any search of magnetic orders. A method with structure_from starts from that ground state, whose runs its time leaves out, and so does one with relaxed_again_from, which then relaxes the crystal by its own method. Runs on elements and free atoms, which many crystals share, are mostly left out too. Machines differ, so like runs' times can differ severalfold. K-points are counted before symmetry."], "notes_on_several_methods": [{"methods": ["B3LYP", "PBE0", "r²SCAN0", "r²SCANh"], "note": "With unscreened exchange a metal's shear constants may be further off."}], "calculated": {"learned potentials": [{"method": "PET-MAD, Reuss's bound at 300 K, on a structure that the potential relaxed and DFT didn't", "program": "the learned potential PET-MAD", "relaxed_again_from": "r²SCAN", "calculation": "quasi-harmonic phonons in a learned potential", "values": {"bulk modulus": 183}, "details": {"bulk modulus": "and 186.5 at 0 K without vibrations"}, "vCPU_hours": 0.25, "longest_run": "The learned potential PET-MAD, relaxation, and quasi-harmonic phonons in supercells (8-atom unit cell): 3.4 min on 4 vCPUs (AMD EPYC)"}], "the local density approximation": [{"method": "LDA", "program": "our DFT code", "structure_from": "LDA", "calculation": "small strains", "values": {"bulk modulus": 233, "isotropic shear modulus": 133, "isotropic Young's modulus": 336, "isotropic Poisson's ratio": 0.26, "elastic constant C₁₁": 368, "elastic constant C₁₂": 124, "elastic constant C₁₃": 188, "elastic constant C₃₃": 369, "elastic constant C₄₄": 189, "elastic constant C₆₆": 122}, "vCPU_hours": 0.65, "longest_run": "Our DFT code, LDA relaxation in a fixed cell for the elastic constants (8 atoms, 2,646 k-points, 4 steps): 66 s on 16 vCPUs (Intel Xeon)"}], "GGAs": [{"method": "AM05", "program": "VASP 6.6.1", "structure_from": "AM05", "calculation": "small strains", "values": {"bulk modulus": 224, "isotropic shear modulus": 129, "isotropic Young's modulus": 324, "isotropic Poisson's ratio": 0.259, "elastic constant C₁₁": 355, "elastic constant C₁₂": 116, "elastic constant C₁₃": 183, "elastic constant C₃₃": 356, "elastic constant C₄₄": 183, "elastic constant C₆₆": 120}}, {"method": "BLYP", "program": "our DFT code", "structure_from": "BLYP", "calculation": "small strains", "values": {"bulk modulus": 181, "isotropic shear modulus": 108, "isotropic Young's modulus": 270, "isotropic Poisson's ratio": 0.252, "elastic constant C₁₁": 296, "elastic constant C₁₂": 103, "elastic constant C₁₃": 131, "elastic constant C₃₃": 313, "elastic constant C₄₄": 137, "elastic constant C₆₆": 96.2}, "vCPU_hours": 0.56, "longest_run": "Our DFT code, BLYP relaxation in a fixed cell for the elastic constants (8 atoms, 2,400 k-points, 5 steps): 49 s on 16 vCPUs (AMD EPYC)"}, {"method": "PBE", "program": "our DFT code", "structure_from": "PBE", "calculation": "small strains", "values": {"bulk modulus": 206, "isotropic shear modulus": 121, "isotropic Young's modulus": 303, "isotropic Poisson's ratio": 0.255, "elastic constant C₁₁": 330, "elastic constant C₁₂": 110, "elastic constant C₁₃": 160, "elastic constant C₃₃": 336, "elastic constant C₄₄": 164, "elastic constant C₆₆": 110}, "vCPU_hours": 0.54, "longest_run": "Our DFT code, PBE relaxation in a fixed cell for the elastic constants (8 atoms, 2,400 k-points, 5 steps): 51 s on 16 vCPUs (AMD EPYC)"}, {"method": "PBEsol", "program": "our DFT code", "structure_from": "PBEsol", "calculation": "small strains", "values": {"bulk modulus": 223, "isotropic shear modulus": 128, "isotropic Young's modulus": 323, "isotropic Poisson's ratio": 0.259, "elastic constant C₁₁": 354, "elastic constant C₁₂": 117, "elastic constant C₁₃": 180, "elastic constant C₃₃": 355, "elastic constant C₄₄": 181, "elastic constant C₆₆": 118}, "vCPU_hours": 0.74, "longest_run": "Our DFT code, PBEsol relaxation in a fixed cell for the elastic constants (8 atoms, 2,646 k-points, 5 steps): 80 s on 16 vCPUs (Intel Xeon)"}, {"method": "PBEsol, Reuss's bound at 300 K, on the crystal relaxed again in that", "program": "Our DFT code; the learned potential PET-OMAD; the learned potential PET-MAD; the learned potential PET-OMat", "relaxed_again_from": "r²SCAN", "calculation": "quasi-harmonic phonons", "notes": ["Learned potentials only chose its wavevectors and screened its stability."], "values": {"bulk modulus": 215}, "details": {"bulk modulus": "and 221.3 at 0 K without vibrations"}, "vCPU_hours": 2.0, "longest_run": "Our DFT code, PBEsol single point (32 atoms, 72 k-points): 48 s on 16 vCPUs (Intel Xeon)"}, {"method": "revPBE", "program": "our DFT code", "structure_from": "revPBE", "calculation": "small strains", "values": {"bulk modulus": 199, "isotropic shear modulus": 118, "isotropic Young's modulus": 295, "isotropic Poisson's ratio": 0.253, "elastic constant C₁₁": 321, "elastic constant C₁₂": 107, "elastic constant C₁₃": 153, "elastic constant C₃₃": 330, "elastic constant C₄₄": 158, "elastic constant C₆₆": 107}, "vCPU_hours": 0.5, "longest_run": "Our DFT code, revPBE relaxation in a fixed cell for the elastic constants (8 atoms, 2,400 k-points, 5 steps): 56 s on 16 vCPUs (AMD EPYC)"}, {"method": "RPBE", "program": "our DFT code", "structure_from": "RPBE", "calculation": "small strains", "values": {"bulk modulus": 196, "isotropic shear modulus": 117, "isotropic Young's modulus": 292, "isotropic Poisson's ratio": 0.252, "elastic constant C₁₁": 318, "elastic constant C₁₂": 106, "elastic constant C₁₃": 150, "elastic constant C₃₃": 327, "elastic constant C₄₄": 156, "elastic constant C₆₆": 106}, "vCPU_hours": 0.59, "longest_run": "Our DFT code, RPBE relaxation in a fixed cell for the elastic constants (8 atoms, 2,400 k-points, 5 steps): 74 s on 16 vCPUs (Intel Xeon)"}], "GGAs with dispersion forces": [{"method": "BEEF-vdW", "program": "VASP 6.6.1", "structure_from": "BEEF-vdW", "calculation": "small strains", "values": {"bulk modulus": 201, "isotropic shear modulus": 119, "isotropic Young's modulus": 299, "isotropic Poisson's ratio": 0.252, "elastic constant C₁₁": 323, "elastic constant C₁₂": 107, "elastic constant C₁₃": 156, "elastic constant C₃₃": 335, "elastic constant C₄₄": 163, "elastic constant C₆₆": 108}}, {"method": "optB86b-vdW", "program": "VASP 6.6.1", "structure_from": "optB86b-vdW", "calculation": "small strains", "values": {"bulk modulus": 214, "isotropic shear modulus": 126, "isotropic Young's modulus": 315, "isotropic Poisson's ratio": 0.254, "elastic constant C₁₁": 342, "elastic constant C₁₂": 116, "elastic constant C₁₃": 166, "elastic constant C₃₃": 351, "elastic constant C₄₄": 173, "elastic constant C₆₆": 113}}, {"method": "optB88-vdW", "program": "VASP 6.6.1", "structure_from": "optB88-vdW", "calculation": "small strains", "values": {"bulk modulus": 205, "isotropic shear modulus": 121, "isotropic Young's modulus": 302, "isotropic Poisson's ratio": 0.254, "elastic constant C₁₁": 329, "elastic constant C₁₂": 114, "elastic constant C₁₃": 156, "elastic constant C₃₃": 342, "elastic constant C₄₄": 162, "elastic constant C₆₆": 108}}, {"method": "PBE+D3", "program": "our DFT code", "structure_from": "PBE+D3", "calculation": "small strains", "values": {"bulk modulus": 222, "isotropic shear modulus": 129, "isotropic Young's modulus": 325, "isotropic Poisson's ratio": 0.256, "elastic constant C₁₁": 351, "elastic constant C₁₂": 115, "elastic constant C₁₃": 180, "elastic constant C₃₃": 355, "elastic constant C₄₄": 185, "elastic constant C₆₆": 118}, "vCPU_hours": 0.62, "longest_run": "Our DFT code, PBE+D3 relaxation in a fixed cell for the elastic constants (8 atoms, 2,646 k-points, 5 steps): 85 s on 16 vCPUs (Intel Xeon)"}, {"method": "rev-vdW-DF2", "program": "VASP 6.6.1", "structure_from": "rev-vdW-DF2", "calculation": "small strains", "values": {"bulk modulus": 212, "isotropic shear modulus": 125, "isotropic Young's modulus": 313, "isotropic Poisson's ratio": 0.254, "elastic constant C₁₁": 340, "elastic constant C₁₂": 115, "elastic constant C₁₃": 165, "elastic constant C₃₃": 348, "elastic constant C₄₄": 171, "elastic constant C₆₆": 112}}, {"method": "revPBE+D3", "program": "our DFT code", "structure_from": "revPBE+D3", "calculation": "small strains", "values": {"bulk modulus": 229, "isotropic shear modulus": 135, "isotropic Young's modulus": 339, "isotropic Poisson's ratio": 0.254, "elastic constant C₁₁": 362, "elastic constant C₁₂": 116, "elastic constant C₁₃": 189, "elastic constant C₃₃": 368, "elastic constant C₄₄": 199, "elastic constant C₆₆": 123}, "vCPU_hours": 0.46, "longest_run": "Our DFT code, revPBE+D3 relaxation in a fixed cell for the elastic constants (8 atoms, 2,646 k-points, 5 steps): 43 s on 16 vCPUs (AMD EPYC)"}, {"method": "rVV10", "program": "VASP 6.6.1", "structure_from": "rVV10", "calculation": "small strains", "values": {"bulk modulus": 193, "isotropic shear modulus": 113, "isotropic Young's modulus": 284, "isotropic Poisson's ratio": 0.255, "elastic constant C₁₁": 310, "elastic constant C₁₂": 106, "elastic constant C₁₃": 148, "elastic constant C₃₃": 322, "elastic constant C₄₄": 152, "elastic constant C₆₆": 102}}, {"method": "vdW-DF-cx", "program": "VASP 6.6.1", "structure_from": "vdW-DF-cx", "calculation": "small strains", "values": {"bulk modulus": 220, "isotropic shear modulus": 129, "isotropic Young's modulus": 323, "isotropic Poisson's ratio": 0.256, "elastic constant C₁₁": 350, "elastic constant C₁₂": 119, "elastic constant C₁₃": 174, "elastic constant C₃₃": 356, "elastic constant C₄₄": 180, "elastic constant C₆₆": 116}}, {"method": "vdW-DF2", "program": "VASP 6.6.1", "structure_from": "vdW-DF2", "calculation": "small strains", "values": {"bulk modulus": 167, "isotropic shear modulus": 99.7, "isotropic Young's modulus": 249, "isotropic Poisson's ratio": 0.251, "elastic constant C₁₁": 273, "elastic constant C₁₂": 97.9, "elastic constant C₁₃": 117, "elastic constant C₃₃": 291, "elastic constant C₄₄": 126, "elastic constant C₆₆": 87.6}}, {"method": "vdW-DF3-opt2", "program": "VASP 6.6.1", "structure_from": "vdW-DF3-opt2", "calculation": "small strains", "values": {"bulk modulus": 214, "isotropic shear modulus": 126, "isotropic Young's modulus": 315, "isotropic Poisson's ratio": 0.254, "elastic constant C₁₁": 342, "elastic constant C₁₂": 116, "elastic constant C₁₃": 166, "elastic constant C₃₃": 350, "elastic constant C₄₄": 173, "elastic constant C₆₆": 113}}], "meta-GGAs": [{"method": "LAK", "program": "VASP 6.6.1", "structure_from": "LAK", "calculation": "small strains", "values": {"bulk modulus": 203, "isotropic shear modulus": 125, "isotropic Young's modulus": 312, "isotropic Poisson's ratio": 0.243, "elastic constant C₁₁": 332, "elastic constant C₁₂": 107, "elastic constant C₁₃": 149, "elastic constant C₃₃": 357, "elastic constant C₄₄": 163, "elastic constant C₆₆": 113}}, {"method": "MS2", "program": "VASP 6.6.1", "structure_from": "MS2", "calculation": "small strains", "values": {"bulk modulus": 219, "isotropic shear modulus": 130, "isotropic Young's modulus": 326, "isotropic Poisson's ratio": 0.252, "elastic constant C₁₁": 350, "elastic constant C₁₂": 116, "elastic constant C₁₃": 170, "elastic constant C₃₃": 366, "elastic constant C₄₄": 178, "elastic constant C₆₆": 117}}, {"method": "OFR2", "program": "VASP 6.6.1", "structure_from": "OFR2", "calculation": "small strains", "values": {"bulk modulus": 218, "isotropic shear modulus": 128, "isotropic Young's modulus": 321, "isotropic Poisson's ratio": 0.255, "elastic constant C₁₁": 347, "elastic constant C₁₂": 123, "elastic constant C₁₃": 165, "elastic constant C₃₃": 371, "elastic constant C₄₄": 173, "elastic constant C₆₆": 112}}, {"method": "revTPSS", "program": "VASP 6.6.1", "structure_from": "revTPSS", "calculation": "small strains", "values": {"bulk modulus": 218, "isotropic shear modulus": 129, "isotropic Young's modulus": 323, "isotropic Poisson's ratio": 0.253, "elastic constant C₁₁": 348, "elastic constant C₁₂": 114, "elastic constant C₁₃": 173, "elastic constant C₃₃": 352, "elastic constant C₄₄": 182, "elastic constant C₆₆": 117}}, {"method": "r²SCAN", "program": "our DFT code", "structure_from": "r²SCAN", "calculation": "small strains", "values": {"bulk modulus": 216, "isotropic shear modulus": 130, "isotropic Young's modulus": 325, "isotropic Poisson's ratio": 0.25, "elastic constant C₁₁": 350, "elastic constant C₁₂": 120, "elastic constant C₁₃": 160, "elastic constant C₃₃": 374, "elastic constant C₄₄": 171, "elastic constant C₆₆": 115}, "vCPU_hours": 0.85, "longest_run": "Our DFT code, r²SCAN relaxation in a fixed cell for the elastic constants (8 atoms, 2,400 k-points, 5 steps): 76 s on 16 vCPUs (AMD EPYC)"}, {"method": "r²SCAN", "program": "VASP 6.6.1", "structure_from": "r²SCAN", "calculation": "small strains", "values": {"bulk modulus": 216, "isotropic shear modulus": 130, "isotropic Young's modulus": 325, "isotropic Poisson's ratio": 0.249, "elastic constant C₁₁": 350, "elastic constant C₁₂": 120, "elastic constant C₁₃": 160, "elastic constant C₃₃": 373, "elastic constant C₄₄": 170, "elastic constant C₆₆": 115}}, {"method": "r²SCAN+D3", "program": "our DFT code", "structure_from": "r²SCAN+D3", "calculation": "small strains", "values": {"bulk modulus": 223, "isotropic shear modulus": 135, "isotropic Young's modulus": 336, "isotropic Poisson's ratio": 0.249, "elastic constant C₁₁": 360, "elastic constant C₁₂": 123, "elastic constant C₁₃": 167, "elastic constant C₃₃": 384, "elastic constant C₄₄": 180, "elastic constant C₆₆": 119}, "vCPU_hours": 1.1, "longest_run": "Our DFT code, r²SCAN+D3 relaxation in a fixed cell for the elastic constants (8 atoms, 2,400 k-points, 4 steps): 2.0 min on 16 vCPUs (Intel Xeon)"}, {"method": "r²SCAN+D4", "program": "our DFT code", "structure_from": "r²SCAN+D4", "calculation": "small strains", "values": {"bulk modulus": 220, "isotropic shear modulus": 132, "isotropic Young's modulus": 330, "isotropic Poisson's ratio": 0.249, "elastic constant C₁₁": 355, "elastic constant C₁₂": 122, "elastic constant C₁₃": 163, "elastic constant C₃₃": 379, "elastic constant C₄₄": 175, "elastic constant C₆₆": 117}, "vCPU_hours": 1.1, "longest_run": "Our DFT code, r²SCAN+D4 relaxation in a fixed cell for the elastic constants (8 atoms, 2,400 k-points, 5 steps): 2.4 min on 16 vCPUs (Intel Xeon)"}, {"method": "r²SCAN+rVV10", "program": "our DFT code", "structure_from": "r²SCAN+rVV10", "calculation": "small strains", "values": {"bulk modulus": 221, "isotropic shear modulus": 132, "isotropic Young's modulus": 331, "isotropic Poisson's ratio": 0.25, "elastic constant C₁₁": 356, "elastic constant C₁₂": 122, "elastic constant C₁₃": 165, "elastic constant C₃₃": 379, "elastic constant C₄₄": 176, "elastic constant C₆₆": 117}, "vCPU_hours": 0.92, "longest_run": "Our DFT code, r²SCAN+rVV10 relaxation in a fixed cell for the elastic constants (8 atoms, 2,400 k-points, 5 steps): 82 s on 16 vCPUs (AMD EPYC)"}, {"method": "r²SCAN, Reuss's bound at 300 K", "program": "Our DFT code; the learned potential PET-OMAD; the learned potential PET-MAD; the learned potential PET-OMat", "structure_from": "r²SCAN", "calculation": "quasi-harmonic phonons", "notes": ["Learned potentials only chose its wavevectors and screened its stability."], "values": {"bulk modulus": 208}, "details": {"bulk modulus": "and 214.3 at 0 K without vibrations"}, "vCPU_hours": 4.2, "longest_run": "Our DFT code, r²SCAN single point (32 atoms, 60 k-points): 1.9 min on 16 vCPUs (Intel Xeon)"}, {"method": "SCAN", "program": "VASP 6.6.1", "structure_from": "SCAN", "calculation": "small strains", "values": {"bulk modulus": 217, "isotropic shear modulus": 129, "isotropic Young's modulus": 324, "isotropic Poisson's ratio": 0.251, "elastic constant C₁₁": 348, "elastic constant C₁₂": 117, "elastic constant C₁₃": 164, "elastic constant C₃₃": 373, "elastic constant C₄₄": 172, "elastic constant C₆₆": 115}}], "hybrid functionals": [{"method": "B3LYP", "program": "our DFT code", "structure_from": "B3LYP", "calculation": "small strains in a hybrid", "notes": ["Our DFT code strained the relaxed crystal in B3LYP. Its stresses are corrected for a coarse k-mesh by runs of r²SCAN."], "values": {"bulk modulus": 206, "isotropic shear modulus": 133, "isotropic Young's modulus": 328, "isotropic Poisson's ratio": 0.235, "elastic constant C₁₁": 352, "elastic constant C₁₂": 112, "elastic constant C₁₃": 139, "elastic constant C₃₃": 377, "elastic constant C₄₄": 162, "elastic constant C₆₆": 120}, "vCPU_hours": 6.4, "longest_run": "Our DFT code, B3LYP relaxation in a fixed cell for the elastic constants (8 atoms, 192 k-points, 4 steps): 7.3 min on 16 vCPUs (Intel Xeon)", "notes_on_the_results": {"notes": ["With 243 k-points on the coarse mesh in place of 192, the bulk and shear moduli are 206 and 126 GPa, and single strains' stiffnesses move by up to 9%."]}}, {"method": "HSE06", "program": "our DFT code", "structure_from": "HSE06", "calculation": "small strains in HSE06", "notes": ["Our DFT code strained the relaxed crystal in HSE06. Its stresses are corrected for a coarse k-mesh by runs of r²SCAN."], "values": {"bulk modulus": 230, "isotropic shear modulus": 145, "isotropic Young's modulus": 359, "isotropic Poisson's ratio": 0.24, "elastic constant C₁₁": 381, "elastic constant C₁₂": 122, "elastic constant C₁₃": 167, "elastic constant C₃₃": 402, "elastic constant C₄₄": 188, "elastic constant C₆₆": 130}, "vCPU_hours": 5.6, "longest_run": "Our DFT code, HSE06 relaxation in a fixed cell for the elastic constants (8 atoms, 192 k-points, 5 steps): 5.6 min on 16 vCPUs (Intel Xeon)", "notes_on_the_results": {"notes": ["With 243 k-points on the coarse mesh in place of 192, the bulk and shear moduli are 230 and 143 GPa, and single strains' stiffnesses move by up to 2%."]}}, {"method": "HSE06+D3", "program": "our DFT code", "structure_from": "HSE06+D3", "calculation": "small strains in HSE06", "notes": ["Our DFT code strained the relaxed crystal in HSE06+D3. Its stresses are corrected for a coarse k-mesh by runs of r²SCAN+rVV10."], "values": {"bulk modulus": 251, "isotropic shear modulus": 158, "isotropic Young's modulus": 393, "isotropic Poisson's ratio": 0.239, "elastic constant C₁₁": 411, "elastic constant C₁₂": 127, "elastic constant C₁₃": 191, "elastic constant C₃₃": 430, "elastic constant C₄₄": 218, "elastic constant C₆₆": 142}, "vCPU_hours": 5.4, "longest_run": "Our DFT code, HSE06+D3 relaxation in a fixed cell for the elastic constants (8 atoms, 192 k-points, 5 steps): 5.7 min on 16 vCPUs (Intel Xeon)", "notes_on_the_results": {"notes": ["With 243 k-points on the coarse mesh in place of 192, the bulk and shear moduli are 251 and 158 GPa, and single strains' stiffnesses move by up to 2%."]}}, {"method": "HSEsol", "program": "our DFT code", "structure_from": "HSEsol", "calculation": "small strains in a hybrid", "notes": ["Our DFT code strained the relaxed crystal in HSEsol. Its stresses are corrected for a coarse k-mesh by runs of r²SCAN."], "values": {"bulk modulus": 241, "isotropic shear modulus": 150, "isotropic Young's modulus": 373, "isotropic Poisson's ratio": 0.242, "elastic constant C₁₁": 396, "elastic constant C₁₂": 126, "elastic constant C₁₃": 179, "elastic constant C₃₃": 415, "elastic constant C₄₄": 199, "elastic constant C₆₆": 135}, "vCPU_hours": 5.5, "longest_run": "Our DFT code, HSEsol relaxation in a fixed cell for the elastic constants (8 atoms, 192 k-points, 5 steps): 5.4 min on 16 vCPUs (Intel Xeon)", "notes_on_the_results": {"notes": ["With 243 k-points on the coarse mesh in place of 192, the bulk and shear moduli are 241 and 149 GPa, and single strains' stiffnesses move by up to 2%."]}}, {"method": "PBE0", "program": "our DFT code", "structure_from": "PBE0", "calculation": "small strains in a hybrid", "notes": ["Our DFT code strained the relaxed crystal in PBE0. Its stresses are corrected for a coarse k-mesh by runs of r²SCAN."], "values": {"bulk modulus": 231, "isotropic shear modulus": 152, "isotropic Young's modulus": 374, "isotropic Poisson's ratio": 0.231, "elastic constant C₁₁": 393, "elastic constant C₁₂": 116, "elastic constant C₁₃": 165, "elastic constant C₃₃": 414, "elastic constant C₄₄": 193, "elastic constant C₆₆": 138}, "vCPU_hours": 4.6, "longest_run": "Our DFT code, PBE0 relaxation in a fixed cell for the elastic constants (8 atoms, 192 k-points, 6 steps): 3.0 min on 16 vCPUs (AMD EPYC)", "notes_on_the_results": {"notes": ["With 243 k-points on the coarse mesh in place of 192, the bulk and shear moduli are 231 and 144 GPa, and single strains' stiffnesses move by up to 11%."]}}, {"method": "r²SCAN0", "program": "our DFT code", "structure_from": "r²SCAN0", "calculation": "small strains in a hybrid", "notes": ["Our DFT code strained the relaxed crystal in r²SCAN0. Its stresses are corrected for a coarse k-mesh by runs of r²SCAN."], "values": {"bulk modulus": 236, "isotropic shear modulus": 154, "isotropic Young's modulus": 380, "isotropic Poisson's ratio": 0.232, "elastic constant C₁₁": 400, "elastic constant C₁₂": 121, "elastic constant C₁₃": 165, "elastic constant C₃₃": 429, "elastic constant C₄₄": 193, "elastic constant C₆₆": 139}, "vCPU_hours": 5.6, "longest_run": "Our DFT code, r²SCAN0 relaxation in a fixed cell for the elastic constants (8 atoms, 192 k-points, 5 steps): 3.8 min on 16 vCPUs (AMD EPYC)", "notes_on_the_results": {"notes": ["With 243 k-points on the coarse mesh in place of 192, the bulk and shear moduli are 236 and 145 GPa, and single strains' stiffnesses move by up to 12%."]}}, {"method": "r²SCANh", "program": "our DFT code", "structure_from": "r²SCANh", "calculation": "small strains in a hybrid", "notes": ["Our DFT code strained the relaxed crystal in r²SCANh. Its stresses are corrected for a coarse k-mesh by runs of r²SCAN."], "values": {"bulk modulus": 224, "isotropic shear modulus": 141, "isotropic Young's modulus": 350, "isotropic Poisson's ratio": 0.24, "elastic constant C₁₁": 372, "elastic constant C₁₂": 121, "elastic constant C₁₃": 160, "elastic constant C₃₃": 399, "elastic constant C₄₄": 181, "elastic constant C₆₆": 126}, "vCPU_hours": 5.4, "longest_run": "Our DFT code, r²SCANh relaxation in a fixed cell for the elastic constants (8 atoms, 192 k-points, 5 steps): 5.3 min on 16 vCPUs (Intel Xeon)", "notes_on_the_results": {"notes": ["With 243 k-points on the coarse mesh in place of 192, the bulk and shear moduli are 224 and 138 GPa, and single strains' stiffnesses move by up to 5%."]}}], "the RPA": [{"method": "RPA", "program": "VASP 6.6.1; our DFT code", "structure_from": "r²SCAN", "calculation": "the RPA on the bulk modulus", "uncertainty_of_the_calculation": {"bulk modulus": 14}, "values": {"bulk modulus": 216}}]}, "without_a_value": [{"methods": ["AFQMC on the volume, on r²SCAN in our DFT code"], "why": "Our set-up doesn't run it: As it's set up here, AFQMC walks closed shells at one k-point, so it takes only an insulator without moments, and this crystal isn't one."}, {"methods": ["quasi-harmonic phonons in a learned potential (potential: PET-OMAD), on r²SCAN in our DFT code"], "why": "It ran, and gave no value of this that we count. Its report says: The bulk modulus, 203.5 GPa in the static crystal, changes far more steeply with that than a crystal's usually does. So the 175.3 GPa that it comes to when warm isn't counted as a result, and the coefficients, which are divided by it, are less sure."}, {"methods": ["quasi-harmonic phonons in a learned potential (potential: PET-OMat), on r²SCAN in our DFT code"], "why": "It ran, and gave no value of this that we count. Its report says: The bulk modulus, 193.2 GPa in the static crystal, rises with that, where a crystal's usually falls. So the 201.1 GPa that it comes to when warm isn't counted as a result, and the coefficients, which are divided by it, are less sure."}]}